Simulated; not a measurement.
{"formula": "Pd3Au12Zn", "space_group": "P4/mmm", "property": "orbital make-up of the electronic states", "method": {"name": "r²SCAN, with Löwdin's projections of the states", "program": "our DFT code", "known_error": "In our tests on 61 crystals, our DFT code and VASP agreed within 0.05 eV on a centre and 1 point on a share nine times in ten, but another choice of orbitals often changes a share by 10 to 60% of itself, and typically moves a centre by 0.1 eV, or by 0.3 for an early metal's d and 0.7 for a metal's p."}, "notes": ["Our DFT code projects the states on free atoms' orbitals, made orthogonal by Löwdin's method, and our own script averages over energy, so counts and shares are approximate.", "A shell's centre is the mean energy of the middle 80% of its filled states, over all its element's atoms, and its marks are the means around their 10% and 90% points. Its count includes its share of the bonds, so a formally empty shell has one too.", "In our tests against measurement (in arXiv:1505.05245 and arXiv:2007.11150), r²SCAN put the d states of Zn and Cd 1.6 to 3.2 eV too high.", "Energies are from the Fermi level, and states are counted down to −12 eV, or −17 for Zn 3d. A shell may have gaps between its marks, so its centre is a mean and needn't be a level. Weight in a distant band can pull a mark far out, and the centre too.", "Densities of states are of both spins, and are converged to about 5%, except beside narrow peaks and in dips. Those at the Fermi level are averaged over about 0.1 eV, so beside a steep edge they take in its tail.", "These states are calculated without spin–orbit coupling, which would split Au 5d."], "caution": "Some of these results are doubtful; see the notes after them.", "structure": {"cell": {"a": 4.086, "c": 16.071}, "sites": [["Pd", "1a", 0, 0, 0], ["Pd", "2g", 0, 0, 0.2512], ["Au", "1c", 0.5, 0.5, 0], ["Au", "1d", 0.5, 0.5, 0.5], ["Au", "2h", 0.5, 0.5, 0.2508], ["Au", "4i", 0, 0.5, 0.1255], ["Au", "4i", 0, 0.5, 0.377], ["Zn", "1b", 0, 0, 0.5]], "relaxed_in": "r²SCAN", "starting_structure": "a calculated one from the Alexandria database"}, "values": {"filled_shells": {"Pd 4d": {"electrons_per_atom": 9.5, "centre_eV": -2.06, "lower_mark_eV": -4.9, "upper_mark_eV": -0.9}, "Au 5d": {"electrons_per_atom": 9.8, "centre_eV": -4.27, "lower_mark_eV": -6.2, "upper_mark_eV": -2.0}, "Zn 3d": {"electrons_per_atom": 10.0, "centre_eV": -7.77, "lower_mark_eV": -8.0, "upper_mark_eV": -6.8}}, "states_at_the_fermi_level_per_eV_per_atom": 0.33, "mean_states_per_eV_per_atom_in_ranges_from_the_fermi_level": {"−1.5 to 0 eV": 0.89, "−0.3 to 0 eV": 0.35, "0 to 0.3 eV": 0.26, "0 to 1.5 eV": 0.27}, "shares_at_the_fermi_level_percent": {"Au 5d": 29, "Pd 4d": 14, "the rest": 57}, "states_at_the_fermi_level_per_eV_per_atom_of_its_element": {"Pd 4d": 0.24, "Au 5d": 0.13, "Zn 3d": 0.003}}, "ground_state": {"method": "r²SCAN", "program": "our DFT code", "energy_above_hull_meV_per_atom": 27, "magnetic_order": "none"}, "notes_on_the_results": {"notes": ["Within 1.5 eV of the Fermi level the density of states, per eV and atom and averaged over about 0.1 eV, is highest (2.05) at the lower end of that range. Within 1.5 eV of the Fermi level it is lowest (0.24) at +0.25 eV.", "The rest of the states lies in shells that aren't named, such as most elements' outer s, or in no orbital, as between the atoms. At the Fermi level it is so large that the named shells are a poor description. Most metals' empty p shells aren't projected on, so their neighbours' counts and shares take in part of that weight."]}, "run_times": {"this_property": ["Our DFT code, r²SCAN single point with density of states (16 atoms, 243 k-points, 1,024-point k-mesh for the density of states): 26 s on 16 vCPUs (AMD EPYC)."]}}